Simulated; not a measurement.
{"about": "The threshold displacement energy is the least kinetic energy that one atom of a crystal has to be given for a defect to be left behind. It decides which ions and electrons damage the crystal in plasma etching, ion implantation and electron microscopy, and it depends strongly on the direction of the kick. This record gathers one atom's thresholds in all the directions that were calculated, each of which has a record of its own. Simulators of implantation and radiation damage take the mean over directions. The damage may be among any of the crystal's elements, and not only the struck one.", "case": "Sb, bonded to 4 Al, in AlSb (zinc blende structure)", "method": "Born–Oppenheimer molecular dynamics in r²SCAN, in VASP (plane waves to 300 eV, the PAW files Al, Sb, one mean-value k-point, no spin, and Gaussian smearing of 0.1 eV), in a cell of 144 atoms at the lattice constants of r²SCAN. One atom of the relaxed crystal is given the kick, and our own velocity Verlet integrator moves the atoms on VASP's forces. Friction on the half of the atoms that lie farthest from the kick stands in for the rest of the crystal. A trajectory ends once every atom is back on a site of its own element, though not necessarily its first one, or once the damage has stopped changing. What is left is then relaxed, and counts as damage if an atom is still out of place and the cell lies over 0.5 eV above the perfect one. The kick is raised in strides of 20%, or more while no atom gets far, and the first stride that leaves damage is halved. Where an atom first went over 1.8 bonds and came back, at under two thirds of the threshold, the kicks 9.5% on either side are tried too.", "limits": "The nuclei are classical and start at rest, with no thermal or zero-point motion, which would blur the threshold. The electrons stay in their lowest state without spin, so excited states and doping play no part. The cell as a whole is neutral, though a vacancy and an interstitial in it can take opposite charges. Damage counts as lasting if it's still there at the end, however small the barrier to its healing, so much of it may not survive at room temperature. A stronger kick doesn't always leave more damage, and a narrow window of damage can be missed between the kicks that were tried, or below them.", "tests_of_the_method": "The cell's size, the friction and the rules for ending a trajectory were tested without DFT, on 180 thresholds in eight classical models of Si, diamond, SiC, GaN, CdTe, quartz and MgO, against longer runs in cells of about 4,000 atoms with no friction, and with the damage relaxed in both. Of the thresholds for any damage, 60% were the same and 86% within 20%, but 8% differed by over a factor of 1.5, and those for a vacancy and an interstitial did about as well. In the same models a search in steps of 9.5% found a lower window of damage in a tenth of the cases, a median 30% lower. The PAW files' errors at short range are from two free atoms' energy in r²SCAN, in VASP at 400 eV, less that with all electrons, in PySCF. Of 24 relaxed vacancy–interstitial pairs that were drawn at random (in Al2O3, AlN, GaAs, Ge, MgO, Si3N4, SiC, SiGe, SiO2), and run for 0.5 ps at about 250 K, 24 lasted. ", "lab_check": "In tetrahedral semiconductors this method passed its check against measurements. It sets r²SCAN's least threshold for a vacancy and an interstitial, over 10 to 16 directions, against one study's least threshold for each atom, as measured by irradiation with electrons: Si in Si, 10.4 against 12.9 eV (−19%, Loferski and Rappaport, Phys. Rev. 111, 432 (1958)); Ge in Ge, 9.52 against 14.5 eV (−34%, Loferski and Rappaport, Phys. Rev. 111, 432 (1958)); C in diamond, 31.1 against 35 eV (−11%, Phys. Rev. B 14, 3690 (1976)); C in SiC (3C), 18 against 21 eV (−14%, Limoge, C. R. Physique 9, 370 (2008)); As in GaAs, 10.4 against 10 eV (+4%, Barry et al., IEEE Trans. Nucl. Sci. 37, 1726 (1990)); P in InP, 10.4 against 8 eV (+30%, Massarani and Bourgoin, Phys. Rev. B 34, 2470 (1986)); Ga in GaN, 23.7 against 19 eV (+25%, IEEE Trans. Nucl. Sci. (2002)). The median error is 19%, against a pass mark of 25%. Of the 13 pairs whose measured values differ by a factor of 1.5 or more, 11 are in the right order, against a mark of 80%, and the error in their log ratios is 32% of those ratios' size, against a mark of 50%. Our rule for an empty site was changed after InP's first results had been seen. That is 7 of the 14 atoms that were planned, and the rest were left out for their cost and their little use in chips. Indium in InP wasn't among them, as its two measurements disagree (3 to 4 eV, and 6.7), but our 10.4 eV is at least 55% over both, and with 6.7 the pairs' order would just miss its mark. Our damage may be among any element and has to last only a picosecond or less, whereas a measurement is put down to one element, and sees only defects that last far longer.", "crystal_in_r²SCAN": {"name": "AlSb (zinc blende structure)", "axes_in_which_directions_are_indexed_Å": {"a": [6.181, 0.0, 0.0], "b": [0.0, 6.181, 0.0], "c": [0.0, 0.0, 6.181]}, "volume_per_atom_Å³": 29.52, "masses_Da": {"Al": 26.98, "Sb": 121.76}, "shortest_distance_between_the_supercell's_images_Å": 18.0, "the_struck_atom's_bonds_Å": {"Al": [2.68, 2.68, 2.68, 2.68]}, "the_struck_atom's_Bader_charge": -1.7, "mean_Bader_charges": {"Al": 1.7, "Sb": -1.7}}, "threshold_in_r²SCAN_for_any_lasting_damage": {"least_found": {"eV": 10.4, "direction": "about 3° off [−1 −1 −1], 3° from pointing at a bonded neighbour", "note": "The site that is emptied is one of Al."}, "mean_over_random_directions": {"eV": 16.0, "standard_error_eV": 1.6, "standard_error_as_percent": 10, "directions": 6, "note": "In 3 of its 6 directions, the kick empties a site of another element, and none of Sb."}}, "threshold_in_r²SCAN_for_a_vacancy_and_an_interstitial": {"least_found": {"eV": 10.4, "direction": "about 3° off [−1 −1 −1], 3° from pointing at a bonded neighbour", "note": "The site that is emptied is one of Al."}, "mean_over_random_directions": {"eV": 18.7, "standard_error_eV": 2.9, "standard_error_as_percent": 16, "directions": 6, "note": "In 3 of its 6 directions, the kick empties a site of another element, and none of Sb."}}, "by_direction_in_r²SCAN": [{"direction": "about 3° off [1 0 0], 52° from pointing at a bonded neighbour", "unit_vector": [0.999, 0.005, -0.052], "for_any_lasting_damage_eV": 12.5, "for_a_vacancy_and_an_interstitial_eV": 12.5}, {"direction": "about 3° off [1 1 1], 68° from pointing at a bonded neighbour", "unit_vector": [0.613, 0.577, 0.539], "for_any_lasting_damage_eV": 12.5, "for_a_vacancy_and_an_interstitial_eV": 12.5}, {"direction": "about 3° off [−1 −1 −1], 3° from pointing at a bonded neighbour", "unit_vector": [-0.535, -0.607, -0.587], "for_any_lasting_damage_eV": 10.4, "for_a_vacancy_and_an_interstitial_eV": 10.4, "note": "The site that is emptied is one of Al.", "notes_on_the_results": {"doubts": ["The damage at 10.9 eV lies in a narrow window, since the next stronger kick that was tried, 11.9 eV, left none."]}}, {"direction": "about 3° off [1 1 0], 33° from pointing at a bonded neighbour", "unit_vector": [0.73, 0.683, -0.04], "for_any_lasting_damage_eV": 19.7, "for_a_vacancy_and_an_interstitial_eV": 26.0}, {"direction": "random direction 1, along [−0.2 −1 −0.57], 29° from pointing at a bonded neighbour", "unit_vector": [-0.171, -0.856, -0.489], "for_any_lasting_damage_eV": 16.4, "for_a_vacancy_and_an_interstitial_eV": 16.4, "note": "The site that is emptied is one of Al."}, {"direction": "random direction 2, along [−0.08 −1 −0.75], 33° from pointing at a bonded neighbour", "unit_vector": [-0.061, -0.8, -0.597], "for_any_lasting_damage_eV": 23.7, "for_a_vacancy_and_an_interstitial_eV": 23.7, "note": "The site that is emptied is one of Al."}, {"direction": "random direction 3, along [0.32 −0.48 1], 26° from pointing at a bonded neighbour", "unit_vector": [0.275, -0.418, 0.866], "for_any_lasting_damage_eV": 13.7, "for_a_vacancy_and_an_interstitial_eV": 13.7, "note": "The site that is emptied is one of Al."}, {"direction": "random direction 4, along [1 0.08 0.09], 55° from pointing at a bonded neighbour", "unit_vector": [0.992, 0.084, 0.091], "for_any_lasting_damage_eV": 13.7, "for_a_vacancy_and_an_interstitial_eV": 13.7}, {"direction": "random direction 5, along [0.75 0.4 1], 54° from pointing at a bonded neighbour", "unit_vector": [0.57, 0.306, 0.762], "for_any_lasting_damage_eV": 15.0, "for_a_vacancy_and_an_interstitial_eV": 31.1, "doubts": ["Some of these results are doubtful; see the notes after them."], "notes_on_the_results": {"doubts": ["At 20.6 eV a site would count as empty if an atom could fill one only from 0.05 bonds nearer, so the threshold for a vacancy may rest on our rule for an empty site."]}}, {"direction": "random direction 6, along [0.17 −1 0.01], 48° from pointing at a bonded neighbour", "unit_vector": [0.166, -0.986, 0.014], "for_any_lasting_damage_eV": 13.7, "for_a_vacancy_and_an_interstitial_eV": 13.7}], "structures": {"about": "Lengths are in Å, positions are Cartesian, and atoms are counted from 0.", "primitive_cell": {"symbols": ["Al", "Sb"], "cell": [[0.0, 3.0907, 3.0907], [3.0907, 0.0, 3.0907], [3.0907, 3.0907, 0.0]], "positions": [[0.0, 0.0, 0.0], [1.5453, 1.5453, 1.5453]]}, "struck_atom_of_the_primitive_cell": 1, "supercell_in_primitive_vectors": [[-5, 2, 2], [-2, 5, -1], [2, 1, -5]], "struck_atom_of_the_supercell": {"number": 1, "starts_at": [16.999, -10.817, -1.545]}}, "run_times": ["a leg of a r²SCAN trajectory in VASP, 180 runs (144 atoms): 248 to 3,842 s each on 32 vCPUs (AMD EPYC, Intel Xeon).", "r²SCAN relaxation after a trajectory, in VASP, 22 runs (144 atoms): 229 to 1,109 s each on 32 vCPUs (AMD EPYC, Intel Xeon)."]}